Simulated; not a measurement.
{"formula": "Na2PbNiF8", "space_group": "Cmmm", "property": "refractive index and optical absorption", "method": {"name": "r²SCAN+U by independent particles, moved to HSE06's gap, without excitons, local fields, phonons or spin–orbit coupling", "program": "dft", "known_error": "We have no test on magnets, and in our tests on 54 other crystals with direct gaps over 1.2 eV, it missed the refractive index measured below the gap by 3% on average."}, "notes": ["In a magnet one shift for all transitions is crude, and those within an ion's own shell, which colour many such crystals, are missing. If p, d or f levels of Pb form a band edge, spin–orbit coupling mixes them, which can brighten a weak or forbidden transition, though not one that parity forbids, and can shrink the spread between polarisations.", "The onsets share the error of HSE06's gap. In our tests on 44 magnetic insulators of 3d metals, HSE06 missed the measured gap, mostly an edge of absorption, by 0.7 eV on average, and was usually too wide.", "The remaining notes are on the crystal's structure and ground state.", "In our tests on five chlorides and bromides, the gap in r²SCAN with a U was up to 1.5 eV too narrow. We have tested no fluoride, whose gap may be several eV too narrow.", "r²SCAN+U can choose the wrong magnetic order, or give one to a crystal that really has none."], "caution": "The crystal's structure or ground state is in some doubt; see the notes after the results.", "values": {"refractive_index_at_long_wavelengths": 1.51, "electronic_permittivity": 2.29, "refractive_index_at_589_nm": 1.54, "refractive_index_at_589_nm_by_polarisation": {"along a": 1.53, "along b": 1.49, "along c": 1.59}, "birefringence_at_long_wavelengths": 0.085, "birefringence_at_589_nm": 0.105, "abbe_number": 22, "onset_of_direct_absorption_at_1_per_μm_eV": 3.16, "onset_above_band_gap_eV": 0.43, "onset_of_direct_absorption_at_10_per_μm_eV": 5.95, "direct_absorption_at_589_nm_per_μm": 0, "efficiency_of_an_ideal_solar_cell_0.5_μm_thick_by_direct_absorption_percent": 3.1}, "structure": {"cell": {"a": 6.957, "b": 7.292, "c": 6.584}, "sites": [["Na", "4k", 0, 0, 0.2708], ["Pb", "2b", 0.5, 0, 0], ["Ni", "2c", 0.5, 0, 0.5], ["F", "4g", 0.2046, 0, 0], ["F", "4h", 0.2278, 0, 0.5], ["F", "8n", 0, 0.3177, 0.2468]], "relaxed_in": "r²SCAN+U (U = 2.4 eV on Ni)", "starting_structure": "a calculated one from the Alexandria database"}, "ground_state": {"method": "r²SCAN+U", "program": "dft", "energy_above_hull_meV_per_atom": 68, "magnetic_order": "antiferromagnetic", "kind_of_order_is_decided_in_this_method": false}, "notes_on_the_results": {"notes": ["Every transition is moved up by 0.98 eV, which makes the least direct gap 2.75 eV, as in HSE06. The band gap in HSE06 is 2.73 eV, and without phonons nothing is absorbed between the two.", "The transition across r²SCAN+U's least direct gap is forbidden or nearly so: its Kane energy 2|p|²/m is under 0.01 eV. No transition at that point up to 3.0 eV higher has a mean Kane energy of 1 eV.", "Direct absorption that is under 1 per μm, but can still matter in a thick piece, begins at the least direct gap of 2.75 eV.", "Some polarisation reaches 1 per μm at 3.09 eV, and at 4.53 eV all of them do, a spread of 1.44 eV. By axis, it is first reached at 4.42 eV along a, 3.25 eV along b and 3.09 eV along c. In between, the strongest absorption falls back to 0.90 per μm, at 3.70 eV.", "Up to 10 eV, the mean ε₂, smoothed by 0.1 eV, has 5 peaks, of which the lowest in energy and the most prominent are 0.38 at 3.5 eV, 0.52 at 4.5 eV, 0.89 at 6.2 eV and 2.6 at 8.3 eV.", "Sunlight (AM1.5G) offers 3.7 mA/cm² above the band gap of 2.73 eV, of which a film 500 nm thick on a mirror, with no reflection at its front, absorbs 1.4. With only the radiative loss of a perfect absorber with that gap, a film's efficiency would be 3.1%.", "The remaining notes are on the crystal's structure and ground state.", "The crystal's relaxation began in space group P2/m with 12 atoms in the primitive cell, and ended within 0.03 Å of the higher symmetry of space group Cmmm.", "The magnetic order is undecided, since the lowest states are too close to rank with confidence."]}, "run_times": {"this_property": ["HSE06 single point with band energies (24 atoms, 24 k-points, bands at 3 k-points, spin-polarised): 55 s on 16 vCPUs (Intel Xeon).", "r²SCAN+U single point with independent-particle optics (24 atoms, 120 k-points, 60-point k-mesh for the optics, 188 bands, k·p interpolation between the k-points, spin-polarised): 50 s on 16 vCPUs (AMD EPYC).", "r²SCAN+U single point with independent-particle optics (24 atoms, 120 k-points, 1 k-point for the optics, 45 empty bands, spin-polarised): 39 s on 16 vCPUs (Intel Xeon).", "Together these used 38 vCPU-minutes."]}}